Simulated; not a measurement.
{"subject": "SnO₂ with W on 6.25% of the Sn sites (1.7×10²¹ cm⁻³)", "series": ["Dopants on 6.25% of the Sn sites of SnO₂ (1.7×10²¹ cm⁻³)", "W on Sn in SnO₂"], "host": {"name": "SnO₂", "space_group": "P4_2/mnm", "conventional_vectors_ang": {"a": [4.759, 0.0, 0.0], "b": [0.0, 4.759, 0.0], "c": [0.0, 0.0, 3.201]}, "about": "Its lattice was relaxed beforehand in our DFT code, with r²SCAN.", "conduction_edge_at": "Γ", "valence_edge_at": "Γ"}, "cell": {"about": "One neutral dopant in a periodic cell with the undoped lattice, so the dopants form an ordered array, all of them substitutional, with no pairs, clusters or compensating defects. It doesn't show whether so much can be dissolved, or how much of it would be active in a real sample. In particular, one neutral dopant can't form a negative DX centre by taking another's electron.", "formula": "Sn15O32W", "nearest_dopants_apart_ang": 9.3, "vectors_ang": [[4.759, 4.759, 6.402], [-4.759, 4.759, -6.402], [-4.759, -4.759, 6.402]]}, "structure": {"method": "r²SCAN in VASP 6.6.1 (our patched build), on a k-mesh of 3×3×3, through Γ, with our own optimiser. PBEsol first relaxed 6 starts with no symmetry in a cell of 72 atoms: the dopant on its site, with its neighbours moved out or in, with a bond broken in either of two ways, and shaken. r²SCAN then relaxed the lowest few there, each with the symmetry that it nearly had, and the best once more with no symmetry and a bond stretched. That search was repeated in a cell of 48 atoms, where free electrons cost more, and its best form, if new, was tried too. The lowest, and up to five others that might be lower at this concentration, were then relaxed in this cell. A form with less symmetry is taken only if it's lower by about 0.03 eV. In r²SCAN, a dopant whose valence differs from the replaced atom's began with a moment, and unless one is given lost it, or was lower without it. A hybrid's own relaxation, which wasn't run, might trap a carrier that this leaves free. On a k-mesh of 5×5×5, through Γ, the best form's forces were large, so it was relaxed again there.", "known_error": "The search can miss a lower form for a dopant with two or more spare electrons. ", "site": "Sn site, beside 6 O", "point_group": "mmm", "keeps_the_site's_symmetry": true, "dopant's_move_ang": 0.0, "bonds_ang": ["O 1.975", "O 1.975", "O 2.019", "O 2.019", "O 2.019", "O 2.019"], "moment_bohr_magnetons": 1.5, "the_replaced_atom's_bonds_ang": ["O 2.058", "O 2.058", "O 2.067", "O 2.067", "O 2.067", "O 2.067"], "atoms_near_the_dopant_ang": ["W 0.000 0.000 0.000", "O 1.396 1.396 0.000", "O -1.396 -1.396 0.000", "O -0.904 0.904 1.562", "O 0.904 -0.904 -1.562", "O 0.904 -0.904 1.562", "O -0.904 0.904 -1.562", "Sn 0.000 0.000 3.213", "Sn 0.000 0.000 -3.213", "O -3.310 1.457 0.000", "O -1.457 3.310 0.000", "O 1.457 -3.310 0.000", "O 3.310 -1.457 0.000", "Sn -2.377 2.377 1.596", "Sn 2.377 -2.377 -1.596", "Sn 2.377 -2.377 1.596", "Sn -2.377 2.377 -1.596", "Sn 2.378 2.378 1.606", "Sn -2.377 -2.377 -1.606", "Sn -2.377 -2.377 1.606", "Sn 2.378 2.378 -1.606", "O 1.452 1.452 3.200", "O -1.452 -1.452 -3.200", "O 1.452 1.452 -3.200", "O -1.452 -1.452 3.200"]}, "lattice_strain": {"method": "r²SCAN in VASP 6.6.1 (our patched build): the doped cell's stress, less the undoped cell's and corrected for the plane waves' cutoff and the forces left on its atoms, over the host's stiffness. This is the strain that would free the cell, to first order, averaged over the dopant's orientations. It includes the free carriers' own effect. The bands below are at the undoped lattice, and the gap's further change is the undoped host's under this strain, in r²SCAN.", "known_error": "Against measured lattices, for 17 dopants in Si, Ge, diamond, GaAs, GaSb and two oxides, the median error in the strain over the dopants' density was 0.25 Å³, or 9%, with every sign right, which passed our check. In those oxides, Nb's in SrTiO₃ was 1% too large, and Sn's in In₂O₃ 37% too small. It has no layered host. ", "mean_linear_strain_percent": 0.103, "by_axis_percent": {"across c": -0.02, "along c": 0.349}, "linear_strain_over_the_dopants'_density_ang3": 0.6, "gap's_further_change_eV": -0.046}, "bands": {"method": "Each method is a self-consistent run in VASP 6.6.1 (our patched build) on the structure above, with a Gaussian smearing of 0.08 eV and no spin–orbit coupling. Our own script unfolds its orbitals by projecting them on the host's Bloch states. A doped cell's band edge is where most of the weight of the host's edge state has gone, so the dopant's own states may lie in the gap beyond it. Where the dopant splits degenerate states, an edge or valley is the mean of those that fold onto one k-point of the cell. Changes are from the same cell with no dopant, and an edge's own shift is against the mean potential at the cores of the host's atoms beyond the dopant's neighbours. A share on an atom is that of the weight within all the atoms' spheres. Carriers count as free where over half of their orbital (or 35%, if that gives a whole number of them) lies on the host's few states nearest the edge, or nearly all on its nearest dozen, and the edge itself holds some. Two filled orbitals that share one such state evenly count as one. The plane waves reach 430 eV, with the PAW files O_GW, Sn_d and W_sv. The undoped host's Fermi surface for that many carriers comes from fine k-meshes of its primitive cell, in the same method, at 0 K, and gives the rigid bands' values. The unfolded band's shift and slope at one pair of k-points then give the values with the dopant, and those with the same carriers in a uniform background in its place. Those points lie away from the array's Bragg planes, on HSE06's surface for the nearest of 0.5, 1, 2 or 3 carriers in the cell. An ordered array also slows an orbital just by mixing in the host's states that it folds nearby, as a random alloy wouldn't. So the slope is divided by that which the same mixture of up to 14 of the nearest would have in the rigid bands. The Fermi level and the edges keep the array's repulsion between those states, except among nearly level ones, whose mean is taken. The optical mass is ne²/ε₀ωp², with ωp unscreened, so a measured plasma edge lies lower by about √ε∞. It has no enhancement by phonons. None of these functionals has the carriers' dynamical screening, which narrows a real doped crystal's gap, and only the hybrid has part of their exchange. The absorption edge is the lowest vertical transition that the carriers don't block, whether or not it's allowed, with no excitons or band tails. The band that holds no carriers is taken to shift as its edge does. The array folds host states near the conduction edge onto each other, and the dopant's self-consistent potential mixes them. The scattering potential is the root-mean-square matrix element between those that first become nearly level, about 1.90 eV from the edge and 0.82 Å⁻¹ apart, times the cell's volume. Where a second band is nearly level at the same wavevector, the mean includes the element with it too, which may be zero by symmetry. In the Born approximation the rate of scattering between them goes as its square. It isn't a mobility, and says nothing of scattering between other states. It's left out where the dopant mixes them strongly with further levels. Levels are from the doped cell's valence edge, and their ranges are over the k-points that were run. The dopant's own are the states with over a quarter of their weight on it, within the energies that were looked at.", "known_error": "The masses missed our check against measured plasma energies: for 10 pairs of host and dopant, HSE06's median error was 32%, and the meta-GGAs' 19 to 34%. In HSE06, Mo in In₂O₃ got no mass, and counts as a miss. P in Ge was within 1%, Sn in In₂O₃ about 10% too light, C in GaAs 45% too heavy, and Nb in SrTiO₃ 65% too light. Two labs' masses for Al in ZnO themselves differ by a factor of 1.8. The rise of the absorption edge, or of the Fermi level over the valence edge, missed our check: for 10 donors in oxides and GaN, HSE06's was always above the measured one, by a median of 0.24 eV, or 82%, and the meta-GGAs' by 0.23 to 0.29 eV. It had the right order in 39 of the 41 pairs of one lab's samples that differ by over 0.05 eV. The gap's narrowing by carriers missed our check: for Si in β-Ga₂O₃ and Zn in GaAs, HSE06 gave only about 12% of that inferred from measurements, and the meta-GGAs about 5%. Which of a dopant's carriers are bound, and its own levels, weren't checked against measurements, and one dopant in a cell can't be a mixture of charge states. Mo on 6.25% of In₂O₃'s In sites has no free electrons here in HSE06, though measured Mo-doped films have 2 to 5×10²⁰ cm⁻³. In our tests on F in ZnO and Al in Si, a cutoff of 620 eV with finer grids moved the meta-GGAs' change of gap, Fermi level and mass by at most 1%. For Al in 54 atoms of Si, a finer k-mesh moved HSE06's by 3%, 1% and under 1%. The array's shape matters. For 147 dopants in two shapes of cell, scaled to one concentration, r²SCAN's change of gap differed by a median of 0.012 eV (28% of it), and for one in ten by over 0.04 eV, or more than its own size. Between two shapes of cell, for 120 donors and acceptors in r²SCAN, the dopant's effect on the Fermi level differed by a median of 0.006 eV (2% of its depth), and for one in ten by over 0.04 eV (9%). Its effect on the mass differed by under 4% of the mass for nine in ten. ", "HSE06, a screened hybrid": {"k_mesh": "2×2×2, shifted off Γ", "spin": "It was started with a moment, and the array's moments are all parallel. An edge's level is the two spins' mean.", "outcome": "States that aren't host-like lie at the Fermi level and pin it, so each dopant gives about 0.2 free electrons to the host's conduction band, or 3.4×10²⁰ cm⁻³. That is our estimate of what the band holds once it has one Fermi level with those states, whose own levels are held fixed. The run's coarse k-mesh counts 0.01. It's more sensitive still to the dopant's bonds, which are r²SCAN's in every method. ", "moment_bohr_magnetons": {"cell": 2.0, "in_the_dopant's_sphere": 1.51, "in_its_neighbours'": -0.02}, "undoped_gap_eV": 2.827, "gap_change_eV": 0.167, "conduction_edge": {"shift_eV": 0.21, "weight_kept_percent": 88, "on_the_dopant_percent": 3.6, "split_in_the_majority_spin_between": [{"shift_eV": -0.319, "weight_percent": 8}, {"shift_eV": 0.209, "weight_percent": 88}], "minority_spin_over_majority_eV": 0.003}, "valence_edge": {"shift_eV": 0.043, "weight_kept_percent": 98, "on_the_dopant_percent": 0.0, "minority_spin_over_majority_eV": 0.017}, "free_electrons": {"with_the_dopant": {"fermi_level_above_the_conduction_edge_eV": 0.621, "fermi_level_above_the_valence_edge_eV": 3.615, "absorption_edge's_rise_eV": 0.872}, "undoped_with_rigid_bands": {"fermi_level_above_the_conduction_edge_eV": 0.676, "absorption_edge's_rise_eV": 0.77, "optical_mass_in_electron_masses": 0.303, "optical_mass_by_axis": {"across c": 0.327, "along c": 0.265}, "unscreened_plasma_energy_eV": 1.25, "states_at_the_fermi_level_per_eV_cm3": 8.8e+20}}, "conduction_band_at_the_level_that_one_electron_for_each_dopant_would_reach": {"slope_over_the_undoped_band's": 0.97, "with_only_the_seven_nearest_put_down_to_the_array": 0.96, "with_the_array's_own_slowing": 0.92, "weight_kept_percent": 94, "on_the_dopant_percent": 1.0, "mostly_in_its_shell": "d", "on_the_replaced_atom_when_undoped_percent": 3.3}, "scattering_potential_for_electrons_eV_ang3": 56.0, "impurity_bands_in_the_gap": [{"spin": "majority", "mean_eV": 2.59, "range_eV": [2.46, 2.66], "filled_percent": 100, "on_the_dopant_percent": 73, "on_its_neighbours_percent": 7, "can_hold_electrons": 1}], "dopant's_own_levels": [{"shell": "d", "lies": "in the gap", "spin": "majority", "mean_eV": 2.59, "range_eV": [2.58, 2.61], "filled_percent": 100, "on_the_dopant_percent": 73}, {"shell": "d", "lies": "in the conduction band", "spin": "majority", "mean_eV": 3.58, "range_eV": [3.53, 3.63], "filled_percent": 99, "on_the_dopant_percent": 70}, {"shell": "d", "lies": "in the conduction band", "spin": "minority", "mean_eV": 5.52, "range_eV": [5.48, 5.57], "filled_percent": 0, "on_the_dopant_percent": 49}, {"shell": "d", "lies": "in the conduction band", "spin": "majority", "mean_eV": 5.52, "range_eV": [5.48, 5.56], "filled_percent": 0, "on_the_dopant_percent": 77}, {"shell": "d", "lies": "in the conduction band", "spin": "minority", "mean_eV": 6.41, "range_eV": [6.0, 6.9], "filled_percent": 0, "on_the_dopant_percent": 53}], "energies_looked_at_eV": [-1.2, 6.5], "notes": ["The sampled k-points lie too far beyond this Fermi surface to give a mass with the dopant."]}, "r²SCAN, a meta-GGA": {"k_mesh": "5×5×5, through Γ", "spin": "It was started with a moment, and the array's moments are all parallel. An edge's level is the two spins' mean.", "outcome": "States that aren't host-like lie at the Fermi level and pin it, so each dopant gives about 0.53 free electrons to the host's conduction band, or 9.1×10²⁰ cm⁻³. That is our estimate of what the band holds once it has one Fermi level with those states, whose own levels are held fixed. The run's coarse k-mesh counts 0.48. It's more sensitive still to the dopant's bonds, which are r²SCAN's in every method. ", "moment_bohr_magnetons": {"cell": 1.5, "in_the_dopant's_sphere": 1.13, "in_its_neighbours'": -0.02}, "undoped_gap_eV": 1.787, "gap_change_eV": 0.207, "conduction_edge": {"shift_eV": 0.158, "weight_kept_percent": 81, "on_the_dopant_percent": 6.4, "split_in_the_majority_spin_between": [{"shift_eV": -0.164, "weight_percent": 15}, {"shift_eV": 0.169, "weight_percent": 81}], "minority_spin_over_majority_eV": -0.022}, "valence_edge": {"shift_eV": -0.049, "weight_kept_percent": 99, "on_the_dopant_percent": 0.0, "minority_spin_over_majority_eV": 0.003}, "free_electrons": {"with_the_dopant": {"fermi_level_above_the_conduction_edge_eV": 1.039, "fermi_level_above_the_valence_edge_eV": 3.033, "absorption_edge's_rise_eV": 1.41, "optical_mass_in_electron_masses": 0.418, "unscreened_plasma_energy_eV": 1.74}, "undoped_with_rigid_bands": {"fermi_level_above_the_conduction_edge_eV": 1.149, "absorption_edge's_rise_eV": 1.317, "optical_mass_in_electron_masses": 0.382, "optical_mass_by_axis": {"across c": 0.41, "along c": 0.336}, "unscreened_plasma_energy_eV": 1.82, "states_at_the_fermi_level_per_eV_cm3": 1.5e+21}, "rigid_bands'_change_with_spin_orbit_coupling": {"fermi_level's_depth_eV": -0.001, "optical_mass_percent": 0}}, "conduction_band_at_the_level_that_0.5_electrons_for_each_dopant_would_reach": {"slope_over_the_undoped_band's": 0.92, "with_only_the_seven_nearest_put_down_to_the_array": 0.9, "with_the_array's_own_slowing": 0.88, "weight_kept_percent": 80, "on_the_dopant_percent": 6.9, "mostly_in_its_shell": "d", "on_the_replaced_atom_when_undoped_percent": 3.3}, "scattering_potential_for_electrons_eV_ang3": 57.0, "impurity_bands_in_the_gap": [{"spin": "majority", "mean_eV": 1.81, "range_eV": [1.67, 1.88], "filled_percent": 100, "on_the_dopant_percent": 72, "on_its_neighbours_percent": 7, "can_hold_electrons": 1}], "dopant's_own_levels": [{"shell": "d", "lies": "in the gap", "spin": "majority", "mean_eV": 1.81, "range_eV": [1.67, 1.88], "filled_percent": 100, "on_the_dopant_percent": 72}, {"shell": "d", "lies": "in the conduction band", "spin": "majority", "mean_eV": 3.04, "range_eV": [2.96, 3.14], "filled_percent": 49, "on_the_dopant_percent": 65}, {"shell": "d", "lies": "in the conduction band", "spin": "majority", "mean_eV": 3.59, "range_eV": [3.52, 3.63], "filled_percent": 0, "on_the_dopant_percent": 69}, {"shell": "d", "lies": "in the conduction band", "spin": "majority", "mean_eV": 3.63, "range_eV": [3.59, 3.77], "filled_percent": 0, "on_the_dopant_percent": 72}, {"shell": "d", "lies": "in the conduction band", "spin": "minority", "mean_eV": 4.13, "range_eV": [3.68, 4.51], "filled_percent": 0, "on_the_dopant_percent": 64}], "energies_looked_at_eV": [-1.2, 5.5], "notes": ["The mass with the dopant is rough, and may change much with the cell, since the band keeps only 65% of its weight at the sampled k-points."]}, "TASK, a meta-GGA made for band gaps": {"k_mesh": "5×5×5, through Γ", "spin": "It was started with a moment, and the array's moments are all parallel. An edge's level is the two spins' mean.", "outcome": "States that aren't host-like lie at the Fermi level and pin it, so each dopant gives about 0.24 free electrons to the host's conduction band, or 4.1×10²⁰ cm⁻³. That is our estimate of what the band holds once it has one Fermi level with those states, whose own levels are held fixed. The run's coarse k-mesh counts 0.24. It's more sensitive still to the dopant's bonds, which are r²SCAN's in every method. ", "moment_bohr_magnetons": {"cell": 1.76, "in_the_dopant's_sphere": 1.46, "in_its_neighbours'": -0.15}, "undoped_gap_eV": 2.658, "gap_change_eV": 0.176, "conduction_edge": {"shift_eV": 0.162, "weight_kept_percent": 93, "on_the_dopant_percent": 2.0, "minority_spin_over_majority_eV": 0.039}, "valence_edge": {"shift_eV": -0.014, "weight_kept_percent": 100, "on_the_dopant_percent": 0.0, "minority_spin_over_majority_eV": -0.006}, "free_electrons": {"with_the_dopant": {"fermi_level_above_the_conduction_edge_eV": 0.633, "fermi_level_above_the_valence_edge_eV": 3.467, "absorption_edge's_rise_eV": 0.912}, "undoped_with_rigid_bands": {"fermi_level_above_the_conduction_edge_eV": 0.685, "absorption_edge's_rise_eV": 0.788, "optical_mass_in_electron_masses": 0.338, "optical_mass_by_axis": {"across c": 0.362, "along c": 0.299}, "unscreened_plasma_energy_eV": 1.3, "states_at_the_fermi_level_per_eV_cm3": 1e+21}}, "conduction_band_at_the_level_that_0.5_electrons_for_each_dopant_would_reach": {"slope_over_the_undoped_band's": 0.97, "with_only_the_seven_nearest_put_down_to_the_array": 0.95, "with_the_array's_own_slowing": 0.93, "weight_kept_percent": 94, "on_the_dopant_percent": 1.3, "mostly_in_its_shell": "d", "on_the_replaced_atom_when_undoped_percent": 3.5}, "scattering_potential_for_electrons_eV_ang3": 61.0, "impurity_bands_in_the_gap": [{"spin": "majority", "mean_eV": 2.28, "range_eV": [2.18, 2.35], "filled_percent": 100, "on_the_dopant_percent": 74, "on_its_neighbours_percent": 8, "can_hold_electrons": 1}], "dopant's_own_levels": [{"shell": "d", "lies": "in the gap", "spin": "majority", "mean_eV": 2.28, "range_eV": [2.18, 2.35], "filled_percent": 100, "on_the_dopant_percent": 74}, {"shell": "d", "lies": "in the conduction band", "spin": "majority", "mean_eV": 3.45, "range_eV": [3.38, 3.5], "filled_percent": 76, "on_the_dopant_percent": 70}, {"shell": "d", "lies": "in the conduction band", "spin": "majority", "mean_eV": 4.16, "range_eV": [4.13, 4.19], "filled_percent": 0, "on_the_dopant_percent": 75}, {"shell": "d", "lies": "in the conduction band", "spin": "majority", "mean_eV": 4.18, "range_eV": [4.15, 4.2], "filled_percent": 0, "on_the_dopant_percent": 77}, {"shell": "d", "lies": "in the conduction band", "spin": "minority", "mean_eV": 5.47, "range_eV": [4.8, 5.99], "filled_percent": 0, "on_the_dopant_percent": 62}], "energies_looked_at_eV": [-1.2, 6.3], "notes": ["The sampled k-points lie too far beyond this Fermi surface to give a mass with the dopant."]}, "LAK, a meta-GGA made for gaps and bonding": {"k_mesh": "5×5×5, through Γ", "spin": "It was started with a moment, and the array's moments are all parallel. An edge's level is the two spins' mean.", "outcome": "States that aren't host-like lie at the Fermi level and pin it, so each dopant gives about 0.34 free electrons to the host's conduction band, or 5.9×10²⁰ cm⁻³. That is our estimate of what the band holds once it has one Fermi level with those states, whose own levels are held fixed. The run's coarse k-mesh counts 0.29. It's more sensitive still to the dopant's bonds, which are r²SCAN's in every method. ", "moment_bohr_magnetons": {"cell": 1.71, "in_the_dopant's_sphere": 1.31, "in_its_neighbours'": -0.02}, "undoped_gap_eV": 2.191, "gap_change_eV": 0.182, "conduction_edge": {"shift_eV": 0.162, "weight_kept_percent": 91, "on_the_dopant_percent": 2.9, "minority_spin_over_majority_eV": 0.004}, "valence_edge": {"shift_eV": -0.019, "weight_kept_percent": 100, "on_the_dopant_percent": 0.0, "minority_spin_over_majority_eV": 0.006}, "free_electrons": {"with_the_dopant": {"fermi_level_above_the_conduction_edge_eV": 0.807, "fermi_level_above_the_valence_edge_eV": 3.179, "absorption_edge's_rise_eV": 1.114, "optical_mass_in_electron_masses": 0.367, "unscreened_plasma_energy_eV": 1.48}, "undoped_with_rigid_bands": {"fermi_level_above_the_conduction_edge_eV": 0.87, "absorption_edge's_rise_eV": 1.0, "optical_mass_in_electron_masses": 0.351, "optical_mass_by_axis": {"across c": 0.377, "along c": 0.31}, "unscreened_plasma_energy_eV": 1.52, "states_at_the_fermi_level_per_eV_cm3": 1.2e+21}}, "conduction_band_at_the_level_that_0.5_electrons_for_each_dopant_would_reach": {"slope_over_the_undoped_band's": 0.96, "with_only_the_seven_nearest_put_down_to_the_array": 0.95, "with_the_array's_own_slowing": 0.92, "weight_kept_percent": 92, "on_the_dopant_percent": 2.5, "mostly_in_its_shell": "d", "on_the_replaced_atom_when_undoped_percent": 3.5}, "scattering_potential_for_electrons_eV_ang3": 62.0, "impurity_bands_in_the_gap": [{"spin": "majority", "mean_eV": 1.97, "range_eV": [1.86, 2.03], "filled_percent": 100, "on_the_dopant_percent": 73, "on_its_neighbours_percent": 8, "can_hold_electrons": 1}], "dopant's_own_levels": [{"shell": "d", "lies": "in the gap", "spin": "majority", "mean_eV": 1.97, "range_eV": [1.86, 2.03], "filled_percent": 100, "on_the_dopant_percent": 73}, {"shell": "d", "lies": "in the conduction band", "spin": "majority", "mean_eV": 3.16, "range_eV": [3.1, 3.22], "filled_percent": 71, "on_the_dopant_percent": 69}, {"shell": "d", "lies": "in the conduction band", "spin": "majority", "mean_eV": 4.02, "range_eV": [3.9, 4.06], "filled_percent": 0, "on_the_dopant_percent": 71}, {"shell": "d", "lies": "in the conduction band", "spin": "majority", "mean_eV": 4.06, "range_eV": [4.02, 4.15], "filled_percent": 0, "on_the_dopant_percent": 74}, {"shell": "d", "lies": "in the conduction band", "spin": "minority", "mean_eV": 4.88, "range_eV": [4.35, 5.55], "filled_percent": 0, "on_the_dopant_percent": 60}], "energies_looked_at_eV": [-1.2, 5.9]}, "agreement": "The methods disagree on the number of free carriers. At the undoped lattice the gap widens in HSE06, r²SCAN, TASK and LAK. Against the rigid bands', the optical mass rises in r²SCAN, and changes by no more than 8% in LAK. That difference may be due to the correction for the array, rather than to the functionals."}, "run_times": ["PBEsol relaxation of a doped cell in VASP, 6 runs (72 atoms): 305 to 643 s each on 16 vCPUs (AMD EPYC, Intel Xeon).", "r²SCAN relaxation of a doped cell in VASP, 11 runs (48 to 72 atoms): 775 to 4,592 s each on 32 vCPUs (AMD EPYC, Intel Xeon).", "PBEsol relaxation of a doped cell in VASP, 6 runs (48 atoms): 362 to 639 s each on 8 vCPUs (AMD EPYC).", "r²SCAN stress of the doped cell in VASP, 2 runs (48 atoms): 1,692 to 2,119 s each on 32 vCPUs (AMD EPYC).", "r²SCAN stress of the undoped cell in VASP (48 atoms): 475 s on 32 vCPUs (AMD EPYC).", "r²SCAN bands of the doped cell in VASP (48 atoms): 1,344 s on 32 vCPUs (AMD EPYC).", "r²SCAN bands of the undoped cell in VASP (48 atoms): 453 s on 32 vCPUs (AMD EPYC).", "TASK bands of the doped cell in VASP (48 atoms): 2,266 s on 32 vCPUs (AMD EPYC).", "TASK bands of the undoped cell in VASP (48 atoms): 420 s on 32 vCPUs (Intel Xeon).", "LAK bands of the doped cell in VASP (48 atoms): 1,580 s on 32 vCPUs (AMD EPYC).", "LAK bands of the undoped cell in VASP (48 atoms): 530 s on 32 vCPUs (AMD EPYC).", "HSE06 bands of the doped cell in VASP (48 atoms): 5,384 s on 32 vCPUs (AMD EPYC).", "HSE06 bands of the undoped cell in VASP (48 atoms): 1,456 s on 32 vCPUs (Intel Xeon)."]}